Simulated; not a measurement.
{"material": "amorphous In₅₆Si₂₆Ga₁₀W₈ oxide", "family": "amorphous oxide semiconductors", "design": {"base": "In", "second": "W", "second_percent": 8, "third": "Si", "third_percent": 26, "fourth": "Ga", "fourth_percent": 10}, "nominal_atomic_percent": {"Ga": 3.64, "In": 20.36, "O": 63.64, "Si": 9.45, "W": 2.91}, "method": "One cell of this glass, which learned potentials quenched from the melt and DFT then relaxed. One cell's values scatter about the glass's. Springs kept the hot anions from pairing. So fast a quench leaves more disorder than a real glass has, and the composition may really crystallise or unmix. VASP then calculated the cells in r²SCAN+rVV10 at one k-point, without spin. A cell counts as relaxed if no force is over 0.15 eV/Å. A learned potential proposes how the ions follow a strain or a field, and directions in which it slides are pinned. That can leave one cell's modulus a fifth too high. The moduli are Voigt's averages, an upper bound. Neighbours are counted within 1.32 times the cation's usual distance to its three nearest anions, and their means are over the cations. The mean bond length averages each kind of bond's median. The formation energy is from the elements' crystals and molecules, whose runs had their own cutoff and k-meshes, with no correction. The electrons' responses are plain r²SCAN's. The spectrum is of independent electrons on a finer mesh, with the empty bands raised by HSE06's shift. Tauc's line is fitted where α is 30,000 to 200,000 per cm, and no gap is given where it ends well below the cells' lowest transitions. The index is at 633 nm, from ε∞ in a finite field, with that spectrum's dispersion.", "check_against_measurements": {"summary": "Against measurements on dense films and bulk glasses of oxides and oxynitrides, this method's mean error, and its root-mean-square error in a change, were: density 1% low and 5% (45 cases); Young's modulus 18% low and 21% (29 cases); index 1% high and 3% (34 cases); dielectric constant κ 3% low and 37% (76 cases); Tauc gap 13% low and 23% (31 cases, and 1 with no value). Over amorphous materials of all sorts, they were 1% high and 2% for 50 bond lengths, and 1% high and 13% for 53 coordination numbers. No formation energy or thermal conductivity was compared.", "properties": {"density": {"bar": "met", "least_change_taken_as_resolved": "12%"}, "Young's modulus": {"bar": "missed, with an error in a change of 21% (23% among films), against a bar of 11% and 64% for predicting no change", "least_change_taken_as_resolved": "26%"}, "refractive index": {"bar": "missed, with an error in a change of 4.1% among films, against a bar of 3.5% and 19% for predicting no change", "least_change_taken_as_resolved": "7%"}, "dielectric constant κ": {"bar": "missed, with an error in a change of 37% (45% among films), against a bar of 15% and 90% for predicting no change", "least_change_taken_as_resolved": "57%"}, "mean bond length": {"bar": "missed, with an error in a change of 2.7% among films, against a bar of 2% and 22% for predicting no change", "least_change_taken_as_resolved": "4%"}, "mean coordination number": {"bar": "missed, with an error in a change of 13% (15% among films), against a bar of 10% and 69% for predicting no change", "least_change_taken_as_resolved": "17%"}}}, "atoms_in_the_cell": {"Ga": 4, "In": 20, "O": 63, "Si": 9, "W": 3}, "density_g_per_cm3": 5.591, "youngs_modulus_gpa": 96.237, "mean_coordination": 5.0, "mean_bond_length_angstrom": 1.991, "formation_energy_ev_per_atom": -2.177, "static_dielectric_constant": 11.743, "refractive_index": 1.899, "tauc_gap_ev": 3.623, "bulk_modulus_gpa": 84.837, "shear_modulus_gpa": 36.705, "electronic_dielectric_constant": 3.478, "hse06_gap_between_levels_at_gamma_ev": 3.504, "failures": [], "structure_from_the_learned_potential": {"cubic_cell_side_angstrom": 10.963, "positions_angstrom": {"Ga": [[4.537, 9.663, 4.555], [10.742, 2.829, 8.843], [10.949, 6.913, 10.929], [4.002, 7.19, 10.599]], "In": [[4.561, 2.386, 4.354], [7.502, 6.254, 10.406], [2.932, 2.61, 8.816], [1.853, 0.292, 3.753], [7.9, 2.942, 4.658], [5.724, 1.465, 7.456], [4.853, 2.643, 0.566], [1.567, 5.829, 8.359], [2.487, 7.738, 2.328], [7.832, 1.439, 9.834], [5.541, 4.754, 7.039], [6.805, 7.954, 3.236], [6.421, 9.331, 9.486], [9.461, 5.985, 2.322], [0.594, 3.125, 5.873], [10.429, 9.042, 2.517], [9.839, 0.461, 6.091], [0.224, 1.152, 0.366], [4.142, 8.082, 7.582], [4.281, 6.063, 4.513]], "O": [[8.008, 10.646, 6.715], [1.434, 9.494, 2.84], [3.402, 6.702, 8.937], [6.258, 0.395, 9.083], [4.319, 4.149, 5.411], [8.882, 7.826, 3.091], [9.757, 4.265, 8.165], [0.476, 7.629, 9.141], [5.772, 7.489, 10.303], [8.319, 4.45, 3.037], [3.364, 0.964, 7.374], [2.054, 2.643, 4.25], [1.757, 9.824, 8.062], [9.689, 0.101, 1.714], [7.782, 0.968, 3.444], [2.272, 6.52, 4.051], [3.515, 9.528, 6.19], [3.186, 6.152, 0.959], [6.183, 8.889, 7.44], [4.331, 10.656, 1.301], [6.347, 9.39, 4.881], [6.271, 4.189, 0.653], [4.922, 6.612, 6.422], [3.685, 2.486, 2.311], [1.648, 4.152, 1.795], [8.354, 8.133, 5.886], [1.156, 1.581, 2.182], [8.276, 8.169, 9.508], [1.556, 3.845, 7.72], [6.863, 1.475, 0.845], [10.914, 1.685, 7.391], [4.233, 9.558, 9.358], [1.64, 10.665, 0.01], [7.103, 6.426, 1.564], [10.576, 8.944, 6.908], [1.161, 5.428, 10.436], [9.952, 9.883, 4.587], [0.343, 4.951, 5.054], [7.706, 2.559, 8.122], [10.111, 8.647, 0.417], [0.424, 6.986, 1.831], [6.39, 6.092, 3.985], [9.43, 5.869, 0.189], [7.213, 5.156, 8.651], [10.849, 7.435, 4.788], [3.369, 3.919, 10.627], [6.276, 3.15, 3.27], [8.143, 10.406, 10.693], [3.876, 1.256, 10.274], [10.293, 10.011, 9.202], [9.811, 2.218, 4.986], [4.402, 8.169, 3.463], [1.186, 2.402, 9.955], [1.338, 0.122, 5.742], [4.87, 3.21, 8.26], [7.62, 4.334, 6.299], [6.184, 1.815, 5.547], [1.739, 6.791, 6.577], [4.615, 5.025, 2.629], [3.897, 0.344, 4.148], [3.066, 8.558, 0.439], [9.666, 2.096, 10.294], [6.989, 9.706, 2.055]], "Si": [[2.119, 2.84, 2.615], [9.889, 8.52, 5.489], [2.334, 4.852, 0.472], [7.244, 9.292, 6.273], [2.474, 10.684, 6.835], [9.222, 9.281, 10.207], [1.076, 6.361, 5.165], [0.346, 9.053, 8.334], [8.181, 4.104, 7.834]], "W": [[7.839, 0.275, 1.864], [6.384, 4.83, 2.427], [3.413, 10.43, 10.819]]}}, "structure_relaxed_by_dft": {"cubic_cell_side_angstrom": 10.923, "positions_angstrom": {"Ga": [[4.519, 9.624, 4.511], [10.709, 2.848, 8.833], [10.902, 6.88, 10.877], [3.965, 7.152, 10.545]], "In": [[4.528, 2.385, 4.344], [7.456, 6.209, 10.382], [2.942, 2.589, 8.779], [1.834, 0.281, 3.734], [7.876, 2.926, 4.629], [5.731, 1.437, 7.418], [4.855, 2.643, 0.553], [1.545, 5.796, 8.305], [2.474, 7.687, 2.314], [7.804, 1.472, 9.809], [5.536, 4.743, 7.048], [6.787, 7.912, 3.227], [6.381, 9.309, 9.464], [9.45, 5.941, 2.331], [0.603, 3.104, 5.856], [10.386, 9.015, 2.506], [9.803, 0.467, 6.081], [0.205, 1.176, 0.382], [4.104, 8.047, 7.543], [4.276, 6.032, 4.511]], "O": [[7.964, 10.627, 6.708], [1.435, 9.424, 2.871], [3.389, 6.64, 8.879], [6.226, 0.418, 9.084], [4.314, 4.132, 5.427], [8.864, 7.779, 3.118], [9.767, 4.307, 8.119], [0.462, 7.601, 9.085], [5.743, 7.455, 10.271], [8.305, 4.388, 2.994], [3.375, 0.96, 7.331], [2.071, 2.673, 4.25], [1.759, 9.797, 8.036], [9.653, 0.099, 1.726], [7.743, 0.944, 3.45], [2.271, 6.45, 4.019], [3.478, 9.483, 6.137], [3.172, 6.108, 0.957], [6.134, 8.89, 7.416], [4.282, 10.551, 1.337], [6.331, 9.362, 4.854], [6.282, 4.207, 0.614], [4.947, 6.604, 6.396], [3.664, 2.464, 2.283], [1.618, 4.128, 1.772], [8.319, 8.101, 5.882], [1.126, 1.58, 2.208], [8.234, 8.146, 9.476], [1.591, 3.824, 7.665], [6.808, 1.479, 0.856], [10.862, 1.686, 7.391], [4.201, 9.511, 9.327], [1.595, 10.63, 0.023], [7.082, 6.422, 1.574], [10.535, 8.946, 6.87], [1.145, 5.392, 10.376], [9.894, 9.863, 4.556], [0.314, 4.951, 5.087], [7.751, 2.548, 8.063], [10.071, 8.613, 0.417], [0.427, 6.941, 1.823], [6.396, 6.03, 3.982], [9.385, 5.831, 0.191], [7.202, 5.141, 8.602], [10.837, 7.43, 4.769], [3.375, 3.903, 10.574], [6.235, 3.116, 3.233], [8.121, 10.395, 10.669], [3.844, 1.231, 10.262], [10.249, 9.997, 9.167], [9.796, 2.21, 4.947], [4.402, 8.111, 3.43], [1.199, 2.41, 9.939], [1.315, 0.153, 5.725], [4.893, 3.179, 8.262], [7.617, 4.329, 6.248], [6.164, 1.803, 5.514], [1.779, 6.795, 6.544], [4.594, 5.0, 2.615], [3.875, 0.352, 4.129], [2.969, 8.501, 0.402], [9.618, 2.167, 10.3], [6.943, 9.651, 2.028]], "Si": [[2.107, 2.837, 2.611], [9.845, 8.495, 5.454], [2.317, 4.818, 0.453], [7.21, 9.267, 6.256], [2.465, 10.651, 6.799], [9.183, 9.257, 10.171], [1.087, 6.345, 5.146], [0.34, 9.037, 8.3], [8.191, 4.109, 7.776]], "W": [[7.796, 0.268, 1.856], [6.365, 4.808, 2.419], [3.373, 10.378, 10.795]]}}, "run_times": ["melt and quench on the learned potential PET-MAD-S 1.6 (with VASP's single points, to correct its pressure), 6 runs (99 to 102 atoms): 2,897 to 5,956 s each on 16 vCPUs (AMD EPYC, Intel Xeon).", "r²SCAN+rVV10 relaxation in VASP, 6 runs (99 to 102 atoms): 1,031 to 24,313 s each on 16 vCPUs (AMD EPYC).", "r²SCAN response to a field in VASP, 4 runs (99 to 102 atoms): 1,407 to 3,746 s each on 16 vCPUs (AMD EPYC, Intel Xeon).", "r²SCAN+rVV10 force constants in VASP, 4 runs (99 to 102 atoms): 1,131 to 5,657 s each on 16 vCPUs (AMD EPYC).", "r²SCAN+rVV10 elastic constants in VASP, 6 runs (99 to 102 atoms): 2,705 to 4,080 s each on 16 vCPUs (AMD EPYC, Intel Xeon).", "HSE06 levels in VASP, 4 runs (99 to 102 atoms): 278 to 337 s each on 16 vCPUs (AMD EPYC).", "r²SCAN optical spectrum in VASP, 4 runs (99 to 102 atoms): 1,106 to 1,940 s each on 16 vCPUs (AMD EPYC, Intel Xeon)."]}